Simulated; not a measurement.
{"fragment": "SiHCl3", "formula": "SiHCl3", "face": "NbSi₂(10-12)", "about": "Part of a network of reactions for the thermal atomic layer deposition of NbSi2 on itself. The slab was cut from the crystal at rev-vdW-DF2's lattice (a = 4.810, c = 6.607 Å), and is 7.6 Å thick, with its lowest 52% of atoms held and Si outermost. In rev-vdW-DF2 it had the lowest surface energy, by only 1 to 3%, of 24 endings of 6 low-index faces that aren't polar, each in its smallest cell, at chemical potentials midway between those of the film's equilibria with its two neighbouring solids. In rev-vdW-DF2's tests of this slab with Cl, CO and an adatom, a finer k-mesh than the energies' moved an energy of adsorption by up to 0.006 eV (0.5%), a wider cell (where the site was the same) by 0.01 eV (1.0%), and more held layers by 0.03 eV (2.5%), where the percentages are of those energies' mean size.", "method": "Plane-wave PAW DFT. rev-vdW-DF2 made the structures and vibrations, from starts that learned potentials proposed, and r²SCAN+rVV10, optB88-vdW and RPBE are single points on those structures. optB88-vdW is close kin to rev-vdW-DF2, so their agreement shows little, and RPBE has no dispersion, so it binds large fragments too weakly. A star marks what is adsorbed. Each fragment is alone in its cell on a clean face, where a film that grows is crowded and rough. Energies are electronic, with no zero-point energy unless they say so. The slab is Nb27Si60, with its lowest 45 atoms held, in a cell of 1.53 nm² by 25 Å, with a dipole correction. Its k-mesh is 2×2 shifted for structures and 3×3 shifted for energies, which are extrapolated from a Gaussian smearing of 0.2 eV. Each energy had a search for lower electronic states. rev-vdW-DF2's also tested for a magnet, and the other methods have spin only where it found one. Free molecules and solids were relaxed in rev-vdW-DF2 too, in cells and meshes of their own, and each method has one cutoff for them and the slab. Atoms count as bonded within 1.22 times the sum of their covalent radii plus 0.1 Å, and hollows of different stacking aren't told apart. Wavenumbers are with the slab held still, so by the reduced mass the stretch of a bond to one of its atoms is too low, by up to about half where that atom is much the lighter.", "search": "The learned potential PET-MAD relaxed 112 starts, which were made by bringing the free molecule down onto the face, so a form that lies behind a barrier isn't among them. It then tried 64 changes to the lowest. Another learned potential relaxed 144 more starts. DFT relaxed 5 of the proposed structures.", "known_errors": ["Against 9 binding energies of H, O and small molecules on Ru, Rh and Ir, derived from measurements, the mean absolute error was 0.33 eV (29% of the mean size) in rev-vdW-DF2, 0.49 (43%) in r²SCAN+rVV10, 0.33 (29%) in optB88-vdW and 0.29 (25%) in RPBE. In rev-vdW-DF2, all of them were too strong. RPBE's error is mostly that of NH₃ and two alkanes, which it binds too weakly or not at all. In rev-vdW-DF2, 7 differences between them of over 0.2 eV (0.61 on average) were 25% off, and 100% had the right sign. So rev-vdW-DF2 missed our pass mark (0.2 eV and 25%, with differences under 50% off and 85% right in sign). Trends between faces are barely tested. No measured case had a halogen, a precursor or a large ligand, or was on Mo or a compound.", "A random 75 early fragments were searched again, about three times as hard and from another seed. In rev-vdW-DF2 that found a state over 0.1 eV lower (3% of a mean formation energy) in 6 of them, by at most 0.8 eV. The larger ones among them had had about 50 to 65 starts on PET-MAD, where later ones have 112."], "first_starts_that_became_something_else_on_PET-MAD": {"SiCl3* + H*": 4}, "adsorption_energy_eV": {"reaction": "SiHCl3(g) → SiHCl3*", "rev-vdW-DF2": -0.4, "r²SCAN+rVV10": -0.4, "optB88-vdW": -0.5, "RPBE": 0.21, "range": "0.71 eV, 188% of their mean size (0.10 eV without RPBE)", "signs": "differ, but only by RPBE's"}, "formation_energy_eV": {"reaction": "3 HCl(g) + SiH4(g) → SiHCl3* + 3 H2(g)", "rev-vdW-DF2": -2.82, "r²SCAN+rVV10": -2.94, "optB88-vdW": -3.0, "RPBE": -1.93, "range": "1.07 eV, 40% of their mean size (0.18 eV without RPBE)", "signs": "agree"}, "desorption": {"about": "Whole, by detailed balance with an ideal gas, assuming that every collision sticks with no barrier, on 15 sites a nm². It may react sooner. The adsorbate's atoms vibrate harmonically on a rigid slab, with imaginary modes and those under 50 cm⁻¹ raised to that, which understates the entropy of what is loosely bound.", "°C": [200, 300, 400], "rev-vdW-DF2_zero_point_change_on_adsorbing_eV": 0.02, "free_energy_of_adsorption_at_10_Pa_eV": {"rev-vdW-DF2": [0.79, 1.03, 1.26], "r²SCAN+rVV10": [0.79, 1.02, 1.25], "optB88-vdW": [0.69, 0.92, 1.15]}, "log10_rate_constant_per_s": {"rev-vdW-DF2": [12.3, 12.8, 13.2], "r²SCAN+rVV10": [12.3, 12.8, 13.1], "optB88-vdW": [11.2, 11.9, 12.4], "range": [1.1, 0.9, 0.8]}, "unbound_at_this_structure_or_too_weakly_bound_for_a_rate_in": ["RPBE"]}, "in_rev-vdW-DF2": {"bonded": "no bond to the slab", "bonds_to_the_slab_Å": "none, and the nearest contact is 3.73 Å", "own_bonds_Å": {"Cl1–Si2": 2.04, "Si2–H3": 1.48, "Si2–Cl4": 2.04, "Si2–Cl5": 2.05}, "bader_charge_e": -0.04, "bader_charges_e": {"Cl1": -0.75, "Si2": 2.8, "H3": -0.61, "Cl4": -0.74, "Cl5": -0.74}, "work_function_eV": {"clean": 4.98, "with_it": 4.72}, "largest_move_of_a_slab_atom_Å": 0.02, "wavenumbers_cm-1": "8 14 20 38 39 41 164 164 236 468 561 564 763 767 2236", "poses_and_their_eV_above_it_on_the_structures_mesh": [["no bond to the slab", 0.0], ["no bond to the slab", 0.04]], "structure_Å": "Cl1 0.00 0.00 2.82; Si2 0.12 1.87 3.65; H3 0.15 1.76 5.12; Cl4 -1.50 2.97 3.07; Cl5 1.83 2.78 3.00"}, "doubts": ["Some of these results are doubtful; see the notes after them."], "notes_on_the_results": {"doubts": ["In DFT 3 of its 5 starts didn't stay whole, and the lowest of those became SiCl3* + H*, so this minimum may be a high and short-lived one, whose energy is no guide to how strongly the face binds it."]}, "run_times": ["a search for a fragment's poses with the learned potential PET-MAD (92 atoms): 611 s on 16 vCPUs (AMD EPYC).", "relaxations with a learned potential, and not DFT (92 atoms): 18 s on one shared H100.", "rev-vdW-DF2 relaxation of a slab, 6 runs (87 to 92 atoms): 33 to 286 s each on 16 vCPUs (AMD EPYC).", "rev-vdW-DF2 single point on a slab, with a search for lower electronic states, 3 runs (87 to 92 atoms): 16 to 284 s each on 16 vCPUs (AMD EPYC).", "r²SCAN+rVV10 single point on a slab, with a search for lower electronic states, 2 runs (87 to 92 atoms): 89 to 186 s each on 16 vCPUs (AMD EPYC).", "optB88-vdW single point on a slab, with a search for lower electronic states, 2 runs (87 to 92 atoms): 48 to 72 s each on 16 vCPUs (AMD EPYC).", "RPBE single point on a slab, with a search for lower electronic states, 2 runs (87 to 92 atoms): 24 to 58 s each on 16 vCPUs (AMD EPYC).", "rev-vdW-DF2 force constants of an adsorbate by finite differences in the DFT code (92 atoms): 521 s on 16 vCPUs (AMD EPYC)."]}